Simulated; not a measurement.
{"formula": "B6O", "space_group": "R-3m", "property": "relaxed structure and ground state", "method": {"name": "revPBE+D3", "program": "dft", "in_general": "The crystal is relaxed with density functional theory in a plane-wave PAW code, using revPBE+D3, with spin. That is revPBE, a GGA functional, with the D3(BJ) correction for dispersion forces. DFT starts from a learned potential's guess (PET-MAD or PET-OMat) where that lies near the starting structure, and from the starting structure too where the guess goes far. A few collinear magnetic orders are tried wherever a moment survives, and the relaxation keeps the starting symmetry unless such an order lowers it. All this is at 0 K, for perfectly ordered crystals, without zero-point energy, spin–orbit coupling or a Hubbard U."}, "structure": {"cell": {"a": 5.358, "c": 12.187}, "sites": [["B", "18h", 0.1104, 0.8896, 0.3872], ["B", "18h", 0.1581, 0.8419, 0.1402], ["O", "6c", 0, 0, 0.1203]], "relaxed_in": "revPBE+D3", "starting_structure": "a measured one from the Crystallography Open Database", "before_relaxation": {"space_group": "R-3m", "cell": {"a": 5.374, "c": 12.331}, "sites": [["B", "18h", 0.1123, 0.8877, 0.3877], ["B", "18h", 0.152, 0.848, 0.138], ["O", "6c", 0, 0, 0.125]]}}, "values": {"volume_Å3_per_atom": 7.21, "density_g_per_cm3": 2.66, "formation_energy_eV_per_atom": -0.671, "band_gap_eV": 1.93, "least_direct_gap_eV": 1.93, "magnetic_order": "none"}, "measured": ["Measured at an unlisted temperature: a = 5.374 Å and c = 12.331 Å (AIP Conference Proceedings 231, 201, 1991; COD 1540089). The relaxed volume is 1.8% smaller. In the measured cell, the relaxed fractional coordinates put every atom within 0.07 Å of its measured place."], "notes_on_the_results": {"notes": ["Relaxed B₆O: space group R-3m, 14 atoms in the primitive cell, 7.21 Å³ per atom, 2.66 g/cm³", "Neighbours: B1 has 6 B (1 at 1.68, 4 at 1.77 and 1 at 1.80 Å). B2 has 1 O at 1.49 Å and 5 B (2 at 1.75, 2 at 1.77 and 1 at 1.80 Å). O has 3 B at 1.49 Å.", "Formation energy: −0.671 eV per atom, from α-rhombohedral B (space group R-3m) and O₂ molecules.", "Magnetism: no moments survive from a start with parallel spins.", "Band gap (revPBE+D3): 1.93 eV, direct, at the zone-boundary point k = (0, 0, 1.5). Here k is in the reciprocal axes of the conventional cell."]}, "run_times": {"this_calculation": ["revPBE+D3 single point, 2 runs (14 atoms): 9 s (432 k-points) and 10 s (108 k-points, spin-polarised) on 4 vCPUs (AMD EPYC).", "revPBE+D3 relaxation (14 atoms, 108 k-points, 6 steps): 10 s on 4 vCPUs (AMD EPYC).", "revPBE+D3 single point with band energies, 2 runs (14 atoms, 108 k-points): 5 s (bands at 3 k-points) and 8 s (bands at 66 k-points) on 4 vCPUs (AMD EPYC).", "s-dftd3, D3 dispersion energies at several volumes (14 atoms): 1 s on 4 vCPUs (Intel Xeon).", "Together these used 2.9 vCPU-minutes."]}}